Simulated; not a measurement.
{"step": "Zr(C2H4)I3* → ZrI3* + C2H4*", "face": "D0₂₃-ZrAl₃(110)", "about": "Part of a network of reactions for the thermal atomic layer deposition of ZrAl3 on itself. The slab was cut from the crystal at rev-vdW-DF2's lattice (a = 4.007, c = 17.296 Å), and is 8.6 Å thick, with its lowest 57% of atoms held and Al outermost. In rev-vdW-DF2 it had the lowest surface energy of 26 endings of 5 low-index faces that aren't polar, each in its smallest cell, at chemical potentials midway between those of the film's equilibria with its two neighbouring solids. In rev-vdW-DF2's tests of this slab with Cl, CO and an adatom, a finer k-mesh than the energies' moved an energy of adsorption by up to 0.03 eV (1.9%), a wider cell (where the site was the same) by 0.01 eV (0.7%), and more held layers by 0.05 eV (3.6%), where the percentages are of those energies' mean size. The film is taken to be this form of the crystal, though it may grow in another, or be amorphous.", "method": "Plane-wave PAW DFT in our DFT code. rev-vdW-DF2 made the structures and vibrations, from starts that learned potentials proposed, and r²SCAN+rVV10, optB88-vdW and RPBE are single points on those structures. optB88-vdW is close kin to rev-vdW-DF2, so their agreement shows little, and RPBE has no dispersion, so it binds large fragments too weakly. A star marks what is adsorbed. Each fragment is alone in its cell on a clean face, where a film that grows is crowded and rough. Energies are electronic, with no zero-point energy unless they say so. The slab is Al66Zr18, with its lowest 48 atoms held, in a cell of 1.47 nm² by 25 Å, with a dipole correction. Its k-mesh is 2×2 shifted for structures and 3×3 shifted for energies, which are extrapolated from a Gaussian smearing of 0.2 eV. Each energy had a search for lower electronic states. rev-vdW-DF2's also tested for a magnet, and the other methods have spin only where it found one. Wavenumbers are with the slab held still, so by the reduced mass the stretch of a bond to one of its atoms is too low, by up to about half where that atom is much the lighter. Reactants and products are each at their lowest found, and apart, from runs that aren't among those timed here. Atoms count as bonded within 1.22 times the sum of their covalent radii plus 0.1 Å, and hollows of different stacking aren't told apart.", "search": "The learned potential PET-MAD began 32 scans, and refined the lowest, which it also tried at 24 other places. Another learned potential climbed from 32 copies of the lowest tops. DFT tried 2 of the lowest paths, and a lower one may exist. Moves between sites and conformers are taken to be faster than the step. One calculator jumped between all these structures, which is the likely cause of any warning on its trajectory's energy.", "known_errors": ["Against 15 barriers of small molecules on Ru, Rh, Ir and NiAl, derived from measurements (three are those of functionals that match molecular beams, one of them RPBE), the mean absolute error was 0.41 eV (46% of the mean size) in rev-vdW-DF2, 0.50 (55%) in r²SCAN+rVV10, 0.35 (39%) in optB88-vdW and 0.16 (18%) in RPBE. On average rev-vdW-DF2 put the 7 from the gas 0.56 eV (77%) too low, the 5 splittings on the surface 0.29 eV (31%) too low and the 3 recombinations 0.28 eV (22%) too high. In rev-vdW-DF2, 29 differences between them of over 0.2 eV (0.87 on average) were 58% off, and 86% had the right sign. So rev-vdW-DF2 missed our pass mark (0.2 eV and 25%, with differences under 50% off and 85% right in sign). RPBE met it. Trends between faces are barely tested. No measured case had a halogen, a precursor or a large ligand, or was on Mo or a silicide.", "In all 26 whole reactions that were checked against tabulated enthalpies (of metal halides, carbonyls and RuO₄), all four methods put the way from the gaseous precursor to the film too far uphill, by a mean 1.6 to 1.9 eV a molecule (47% to 57% of the mean size). Their spread doesn't show this error, and how it's shared among the steps is unknown.", "A random 162 steps were searched again on PET-MAD alone, about three times as hard and from another seed. In rev-vdW-DF2 its top was over 0.1 eV lower (about 14% of a typical barrier) in 24, and that much higher in 11. Only 10 of the lower ones were converged saddles that lead to the products, and those were at most 0.5 eV lower.", "As a test of the program alone, VASP made r²SCAN+rVV10 single points on the same structures for 1099 steps of smaller fragments without spin. Its barriers differed from our DFT code's by a mean 0.004 eV (0.6% of their mean size), and by at most 0.03."], "outcome": "In DFT a rough band between a minimum of the reactants and one of the products showed no saddle above both, so the top is the highest minimum on it.", "top_above_the_reactants_eV": {"rev-vdW-DF2": 0.59, "r²SCAN+rVV10": 0.73, "optB88-vdW": 0.53, "RPBE": 0.46, "range": "0.27 eV, 47% of their mean size (0.20 eV without RPBE)"}, "reaction_energy_eV": {"rev-vdW-DF2": 0.36, "r²SCAN+rVV10": 0.46, "optB88-vdW": 0.32, "RPBE": 0.08, "range": "0.38 eV, 125% of their mean size (0.14 eV without RPBE)", "signs": "agree"}, "rates": {"about": "By transition-state theory, at kT/h over the highest in free energy of the top and the two sides, with no tunnelling, diffusion or count of equivalent paths. Where two fragments meet, a constant is per site, and is to be multiplied by both coverages. The adsorbate's atoms vibrate harmonically on a rigid slab, with imaginary modes and those under 50 cm⁻¹ raised to that, which understates the entropy of what is loosely bound.", "°C": [200, 300, 400], "forward": {"rev-vdW-DF2_zero_point_change_to_the_top_eV": 0.0, "rev-vdW-DF2_prefactor_over_the_top_at_300_°C_per_s": "5.6e+13", "log10_rate_constant_per_s": {"rev-vdW-DF2": [7.3, 8.5, 9.4], "r²SCAN+rVV10": [5.8, 7.3, 8.3], "optB88-vdW": [8.0, 9.1, 9.8], "RPBE": [8.7, 9.6, 10.3], "range": [2.9, 2.3, 2.0], "range_without_RPBE": [2.2, 1.8, 1.5]}}, "backward": {"rev-vdW-DF2_zero_point_change_to_the_top_eV": 0.0, "rev-vdW-DF2_prefactor_over_the_top_at_300_°C_per_s": "9.1e+12", "log10_rate_constant_per_s": {"rev-vdW-DF2": [10.4, 10.9, 11.3], "r²SCAN+rVV10": [10.0, 10.6, 11.0], "optB88-vdW": [10.6, 11.1, 11.4], "RPBE": [8.8, 9.6, 10.2], "range": [1.8, 1.5, 1.2], "range_without_RPBE": [0.6, 0.5, 0.4]}}}, "in_rev-vdW-DF2": {"apart": {"Zr(C2H4)I3*": "Zr to 4 Al and 1 Zr; C to 1 Al (×2); I to 1 Al (×3)", "ZrI3*": "Zr to 5 Al; I to 1 Al (×3)", "C2H4*": "C to 1 Al (×2)"}, "along_the_path": {"before": {"eV_against_the_top_on_the_structures_mesh": -0.58, "parting_Zr1–C2_Å": 2.54, "bonded": "Zr to 4 Al and 1 Zr; C to 1 Al (×2); I to 1 Al (×3)"}, "top": {"eV_against_the_top_on_the_structures_mesh": 0.0, "parting_Zr1–C2_Å": 4.04, "bonded": "Zr to 5 Al and 1 Zr; C to 1 Al (×2); I to 1 Al (×3)"}, "after": {"eV_against_the_top_on_the_structures_mesh": 0.0, "parting_Zr1–C2_Å": 4.04, "bonded": "Zr to 5 Al and 1 Zr; C to 1 Al (×2); I to 1 Al (×3)"}}, "at_the_top": {"bonds_to_the_slab_Å": {"Zr1–Al(s)": [2.77, 3.08, 3.26, 3.4, 3.48], "Zr1–Zr(s)": [3.09], "C2–Al(s)": [2.02], "C5–Al(s)": [2.0], "I8–Al(s)": [2.79], "I9–Al(s)": [2.96], "I10–Al(s)": [2.92]}, "own_bonds_Å": {"C2–C5": 1.54, "Zr1–I8": 2.92, "Zr1–I9": 2.8, "Zr1–I10": 2.97}, "bader_charge_e": -1.92, "bader_charges_e": {"Zr1": 1.22, "C2": -0.64, "C5": -0.65, "I8": -0.62, "I9": -0.57, "I10": -0.61}, "work_function_eV": {"clean": 4.21, "with_it": 4.47}, "d_band_centre_of_the_bonded_atoms_when_clean_eV": 1.24, "largest_move_of_a_slab_atom_Å": 0.31, "wavenumbers_cm-1": "22 25 30 44 48 58 70 79 94 99 138 139 165 197 202 428 473 547 619 946 956 978 1105 1189 1376 1381 2885 2902 2935 2952", "structure_Å": "Zr1 0.00 0.00 1.50; C2 4.00 0.10 2.05; H3 3.27 0.02 2.87; H4 4.75 -0.70 2.21; C5 4.68 1.48 2.00; H6 3.95 2.28 2.19; H7 5.47 1.58 2.78; I8 1.03 -2.42 2.76; I9 0.60 2.44 2.73; I10 -2.65 -0.86 2.51; Zr(s) 0.88 0.19 -1.46; Al(s) -1.15 -1.80 -1.15; Al(s) 3.23 -0.35 0.24; Al(s) 1.39 -2.31 0.00; Al(s) -1.86 0.87 -0.36; Al(s) 0.28 2.77 -0.19; Al(s) 5.47 1.90 0.21; Al(s) -3.75 -1.20 -0.18"}}, "notes": ["Another path has a saddle in rev-vdW-DF2, at +0.34 eV from this top."], "run_times": ["a search for a fragment's poses with the learned potential PET-MAD (94 atoms): 872 s on 16 vCPUs (Intel Xeon).", "a search for a step's saddles with the learned potential PET-MAD (94 atoms): 941 s on 16 vCPUs (AMD EPYC).", "rev-vdW-DF2 search for a saddle and its ends in our DFT code, with the learned potential PET-MAD choosing the steps (94 atoms): 1,279 s on 16 vCPUs (AMD EPYC).", "rev-vdW-DF2 relaxation of a slab in our DFT code (84 atoms): 34 s on 16 vCPUs (Intel Xeon).", "rev-vdW-DF2 single point on a slab in our DFT code, with a search for lower electronic states, 3 runs (84 to 94 atoms): 63 to 410 s each on 16 vCPUs (AMD EPYC, Intel Xeon).", "r²SCAN+rVV10 single point on a slab in our DFT code, with a search for lower electronic states, 2 runs (84 to 94 atoms): 99 to 183 s each on 16 vCPUs (AMD EPYC).", "optB88-vdW single point on a slab in our DFT code, with a search for lower electronic states, 2 runs (84 to 94 atoms): 56 to 67 s each on 16 vCPUs (AMD EPYC).", "RPBE single point on a slab in our DFT code, with a search for lower electronic states, 2 runs (84 to 94 atoms): 31 to 92 s each on 16 vCPUs (AMD EPYC, Intel Xeon).", "searches for saddles and their ends with a learned potential, and not DFT (94 atoms): 36 s on one shared H100.", "rev-vdW-DF2 force constants of an adsorbate by finite differences in our DFT code, 2 runs (94 atoms): 303 to 494 s each on 16 vCPUs (AMD EPYC, Intel Xeon)."]}